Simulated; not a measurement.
{"formula": "Ag(AsF6)2", "space_group": "P-1", "property": "electronic permittivity and Born charges", "method": {"name": "HSE06 perturbation theory, with the ions held, on the structure from r²SCAN+rVV10, in its magnetic order", "program": "dft", "known_error": "In our tests of HSE06 on 15 magnetic insulators, beside four in which it gave no value or didn't finish, the electronic permittivity was typically 6% from the measured one, and no crystal's mean error was much over 10%, except in two compounds of Eu, whose values were 20 and 51% too high, but no tested crystal was made of layers or chains or had a moment on a 4d or 5d metal."}, "notes": ["The indices and the reflectance, at normal incidence, hold well below the gap and above the vibrations, and the polarisability is by Clausius and Mossotti's relation. A single permittivity is a mean over directions, and the single index and the reflectance follow from the mean electronic permittivity. The principal indices are listed lowest first, and the birefringence is their spread.", "Tensors have x along a and y in the plane of a and b, and a Born tensor is that of the atom at its site's listed position, with a row for each direction of the field. An element's sites are numbered in the structure's order.", "The structure's stability wasn't tested in HSE06.", "The remaining notes are on the crystal's structure and ground state.", "Without a U, the gap in r²SCAN+rVV10 of a compound with moments on an open d shell can be several times too narrow.", "r²SCAN+rVV10 can choose the wrong magnetic order, or give one to a crystal that really has none."], "caution": "Some of these results are doubtful; see the notes after them.", "structure": {"cell": {"a": 4.98, "b": 5.142, "c": 8.286, "alpha": 75.84, "beta": 88.8, "gamma": 67.5}, "sites": [["Ag", "1a", 0, 0, 0], ["As", "2i", 0.2451, 0.5225, 0.7332], ["F", "2i", 0.1174, 0.271, 0.2671], ["F", "2i", 0.1862, 0.2899, 0.6383], ["F", "2i", 0.2154, 0.2889, 0.9359], ["F", "2i", 0.2946, 0.7476, 0.5606], ["F", "2i", 0.3119, 0.7319, 0.8654], ["F", "2i", 0.3842, 0.688, 0.2285]], "relaxed_in": "r²SCAN+rVV10", "starting_structure": "a guess, made by putting other elements into another crystal's structure, and relaxing or resizing it with learned potentials"}, "values": {"electronic_permittivity": 2.27, "refractive_index": 1.51, "principal_refractive_indices": [1.438, 1.529, 1.553], "birefringence": 0.116, "reflectance_below_the_gap": 0.041, "electronic_polarisability_Å3_per_formula_unit": 13.5, "electronic_permittivity_tensor": [[2.26, 0.06, -0.12], [0.06, 2.39, 0.05], [-0.12, 0.05, 2.17]], "born_charges_e": [{"site": "Ag", "mean": 2.39, "tensor": [[2.42, 0.21, -0.11], [0.07, 2.82, 0.12], [-0.5, 0.09, 1.93]]}, {"site": "As", "mean": 4.22, "tensor": [[3.94, 0.08, -0.62], [0.39, 4.35, -0.07], [0.18, 0.15, 4.36]]}, {"site": "F1", "mean": -0.78, "tensor": [[-0.85, 0.16, 0.06], [0.18, -0.82, -0.05], [-0.04, -0.03, -0.65]]}, {"site": "F2", "mean": -0.77, "tensor": [[-0.7, -0.19, -0.01], [-0.19, -0.83, -0.1], [-0.12, -0.19, -0.77]]}, {"site": "F3", "mean": -1.06, "tensor": [[-1.05, -0.49, 0.62], [-0.51, -1.01, 0.65], [0.37, 0.38, -1.12]]}, {"site": "F4", "mean": -0.78, "tensor": [[-0.64, -0.06, 0.21], [-0.07, -0.66, 0.08], [0.17, 0.17, -1.03]]}, {"site": "F5", "mean": -1.07, "tensor": [[-0.66, -0.04, -0.01], [-0.15, -1.55, -0.74], [-0.11, -0.61, -0.99]]}, {"site": "F6", "mean": -0.97, "tensor": [[-1.25, 0.43, -0.19], [0.32, -0.89, 0.17], [-0.21, 0.1, -0.76]]}]}, "ground_state": {"method": "r²SCAN+rVV10", "program": "dft", "energy_above_hull_meV_per_atom": 0, "magnetic_order": "ferromagnetic", "kind_of_order_is_decided_in_this_method": false}, "notes_on_the_results": {"notes": ["Light that passes straight through the layers has indices of 1.492 and 1.553, which differ by 0.061.", "Where the gap without exact exchange is narrow or closed, as it is here, HSE06's electronic permittivity can be far off.", "The remaining notes are on the crystal's structure and ground state.", "The magnetic order is undecided, since the lowest states are too close to rank with confidence."]}, "run_times": {"this_property": ["HSE06 single point (15 atoms, 48 k-points, spin-polarised): 32 s on 16 vCPUs (AMD EPYC).", "HSE06 DFPT permittivity and Born charges with their ground state (15 atoms, 48 k-points, further k-points of its own for the field's response, spin-polarised): 6.7 min on 32 vCPUs (AMD EPYC).", "Together these used 3.7 vCPU-hours."]}}